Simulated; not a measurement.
{"formula": "LaNiRhZn", "space_group": "R3m", "property": "orbital make-up of the electronic states", "method": {"name": "r²SCAN, with Löwdin's projections of the states", "program": "our DFT code", "known_error": "In our tests on 61 crystals, our DFT code and VASP agreed within 0.05 eV on a centre and 1 point on a share nine times in ten, but another choice of orbitals often changes a share by 10 to 60% of itself, and typically moves a centre by 0.1 eV, or by 0.3 for an early metal's d and 0.7 for a metal's p."}, "notes": ["Our DFT code projects the states on free atoms' orbitals, made orthogonal by Löwdin's method, and our own script averages over energy, so counts and shares are approximate.", "A shell's centre is the mean energy of the middle 80% of its filled states, over all its element's atoms, and its marks are the means around their 10% and 90% points. Its count includes its share of the bonds, so a formally empty shell has one too.", "In our tests against measurement (in arXiv:1505.05245 and arXiv:2007.11150), r²SCAN put the d states of Zn and Cd 1.6 to 3.2 eV too high.", "Energies are from the Fermi level, and states are counted down to −12 eV, or −17 for La 5d and Zn 3d. A shell may have gaps between its marks, so its centre is a mean and needn't be a level. Weight in a distant band can pull a mark far out, and the centre too.", "Densities of states are of both spins, and are converged to about 5%, except beside narrow peaks and in dips. Those at the Fermi level are averaged over about 0.1 eV, so beside a steep edge they take in its tail.", "The rest of the states lies in shells that aren't named, such as most elements' outer s, or in no orbital, as between the atoms. Most metals' empty p shells aren't projected on, so their neighbours' counts and shares take in part of that weight.", "The d shell of La is wide enough to take in part of the neighbours' states, so its weight in the filled states and at the Fermi level can be too high.", "The f shell of La is empty in the free atom, so its count is mixed in from other states, and its weight in the filled states and at the Fermi level depends much on the projection."], "structure": {"cell": {"a": 4.313, "c": 14.298}, "sites": [["La", "3a", 0, 0, 0], ["Ni", "3a", 0, 0, 0.1894], ["Rh", "3a", 0, 0, 0.803], ["Zn", "3a", 0, 0, 0.4995]], "relaxed_in": "r²SCAN", "starting_structure": "a calculated one from the Alexandria database"}, "values": {"filled_shells": {"La 5d": {"electrons_per_atom": 2.2, "centre_eV": -2.44, "lower_mark_eV": -5.2, "upper_mark_eV": -0.4}, "La 4f": {"electrons_per_atom": 0.2, "centre_eV": -1.78, "lower_mark_eV": -3.6, "upper_mark_eV": -0.4}, "Ni 3d": {"electrons_per_atom": 8.9, "centre_eV": -1.61, "lower_mark_eV": -2.9, "upper_mark_eV": -0.6}, "Rh 4d": {"electrons_per_atom": 8.6, "centre_eV": -2.35, "lower_mark_eV": -4.0, "upper_mark_eV": -0.7}, "Zn 3d": {"electrons_per_atom": 9.9, "centre_eV": -7.17, "lower_mark_eV": -7.3, "upper_mark_eV": -6.9}}, "states_at_the_fermi_level_per_eV_per_atom": 0.62, "mean_states_per_eV_per_atom_in_ranges_from_the_fermi_level": {"−1.5 to 0 eV": 1.24, "−0.3 to 0 eV": 0.66, "0 to 0.3 eV": 0.53, "0 to 1.5 eV": 0.59}, "shares_at_the_fermi_level_percent": {"La 5d": 30, "Ni 3d": 21, "Rh 4d": 20, "La 4f": 2, "Zn 3d": 1, "the rest": 26}, "states_at_the_fermi_level_per_eV_per_atom_of_its_element": {"La 5d": 0.73, "La 4f": 0.049, "Ni 3d": 0.52, "Rh 4d": 0.51, "Zn 3d": 0.018}}, "ground_state": {"method": "r²SCAN", "program": "our DFT code", "energy_above_hull_meV_per_atom": 76, "magnetic_order": "none"}, "notes_on_the_results": {"notes": ["Within 1.5 eV of the Fermi level the density of states, per eV and atom and averaged over about 0.1 eV, is highest (2.28) at the lower end of that range. Within 1.5 eV of the Fermi level it is lowest (0.34) at +0.35 eV."]}, "run_times": {"this_property": ["Our DFT code, r²SCAN single point with density of states (4 atoms, 10×10×10 k-mesh, 18×18×18 k-mesh for the density of states): 77 s on 4 vCPUs (AMD EPYC)."]}}